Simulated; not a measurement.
{"formula": "Ag2HgSnTe3S", "space_group": "Cm", "property": "point defect", "of": {"defect": "S vacancy"}, "method": {"name": "DD-RSH-CAM supercell at one k-point, with the atoms held where r²SCAN+rVV10 left them after a search in PBEsol, and corrected for its size", "program": "VASP 6.6.1, with our DFT code for the band gap and the permittivities, and pydefect 0.10.1 for the correction", "known_error": "Seven anion vacancies' levels were 0.2 eV from measured ones on average."}, "notes": ["Those differ slightly, which adds to the error of any difference between the runs, and can by itself fail a check.", "The remaining notes are on the crystal's structure and ground state.", "The ground state's two gaps alone don't show whether spin–orbit coupling has inverted the bands.", "r²SCAN+rVV10 puts Cu's and Ag's filled d levels too high, so such a compound's gap is typically 0.6 to 1.1 eV too narrow, and can close."], "caution": "Some of these results are doubtful; see the notes after them.", "structure": {"cell": {"a": 8.739, "b": 8.94, "c": 7.628, "beta": 124.69}, "sites": [["Ag", "4b", 0, 0.219, 0], ["Hg", "2a", 0.5279, 0, 0.4713], ["Sn", "2a", 0.0243, 0, 0.4622], ["Te", "2a", 0.6351, 0, 0.1879], ["Te", "4b", 0.1214, 0.2446, 0.7298], ["S", "2a", 0.1451, 0, 0.2423]], "relaxed_in": "r²SCAN+rVV10", "starting_structure": "a calculated one from the Open Quantum Materials Database"}, "values": {"host_band_gap_eV": 0.64, "stable_charges": [0], "further_charges_may_be_stable": true, "transition_levels": []}, "ground_state": {"method": "r²SCAN+rVV10", "program": "our DFT code", "energy_above_hull_meV_per_atom": 46, "magnetic_order": "none"}, "notes_on_the_results": {"notes": ["Charges from +2 to 0 were calculated, in a supercell of 48 atoms whose images lie 11.8 Å apart. There, at one mean-value k-point, away from Γ, VASP relaxed six defect structures with PBEsol, and then, with r²SCAN+rVV10, the best at each charge that the defect held. A relaxation stops, often at its first step in the second functional, once it is predicted to gain under 4 meV more in the first or 8 meV in the second, and that gain is counted. One that runs out of steps may have up to 50 meV left. The size correction (after Kumagai and Oba) uses a static permittivity of 12.9 to 16.4 by axis, from our DFT code's perturbation theory with r²SCAN. That functional gives this crystal a direct gap of only 0.28 eV, so the permittivity is a rough one, from a coarse k-mesh that avoids the points of high symmetry.", "VASP then ran DD-RSH-CAM on one of the defect's structures and on the perfect cell, with the atoms held. Those are the states that were stable in r²SCAN or might become so, and the hybrid hasn't tested any other charge. The valence-band top is the perfect cell's highest level, moved by r²SCAN's step from its k-point to the true top, and the gap of 0.6 eV is DD-RSH-CAM's by our DFT code. These values leave out spin–orbit coupling, which narrows the ground state's gap by 0.10 eV. DD-RSH-CAM's share of exact exchange falls from 100% at short range to 8% at long range, which is the inverse of the crystal's electronic permittivity, and is half way between at 0.4 Å.", "The defect is neutral at every Fermi level, with no level found in the gap. No positive state was found to be stable in the gap. No negative state was found to be stable in the gap.", "Counting from the valence-band top, the study from r²SCAN+rVV10's energies, in HSE06's gap of 0.6 eV, has no level in the gap.", "At a charge of 0, its nearest Sn (at first 2.44 Å away) moves about 0.6 Å inwards, its 2 nearest Ag (at first 2.49 Å away) move about 0.85 Å outwards, and its nearest Hg (at first 2.75 Å away) moves about 0.7 Å outwards.", "No run was made at a negative charge, since the search stops where PBEsol shows no level of the defect's own for more electrons, so such a state isn't ruled out."]}, "run_times": {"this_property": ["Our DFT code, r²SCAN DFPT permittivity and Born charges with their ground state (8 atoms, 144 k-points, 900-point k-mesh for the density and further k-points of its own for the field's response): 3.3 min on 16 vCPUs (Intel Xeon).", "Our DFT code, RPA@r²SCAN dielectric matrix at one q-point with its ground state (8 atoms, 2 k-points, 1,022 empty bands, 150 eV screening cutoff): 23 s on 16 vCPUs (AMD EPYC).", "Our DFT code, DD-RSH-CAM single point, 2 runs (8 atoms, 75 k-points): 2.5 to 2.8 min each on 16 vCPUs (AMD EPYC).", "Our DFT code, DD-RSH-CAM's screened stand-in single point with band energies, 2 runs (8 atoms, 75 k-points): 3.5 min (bands at 4 k-points) and 3.9 min (bands at 5 k-points) on 16 vCPUs (AMD EPYC).", "Our DFT code, r²SCAN single point, 2 runs (8 atoms): 10 s (36 k-points) and 34 s (144 k-points) on 4 vCPUs (Intel Xeon).", "Our DFT code, r²SCAN single point with band energies (8 atoms, 100 k-points, bands at 147 k-points): 38 s on 16 vCPUs (Intel Xeon).", "Our DFT code, r²SCAN single point with band energies, 3 runs (8 atoms, 100 k-points): from 17 s (bands at 15 k-points) to 20 s (bands at 20 k-points) on 4 vCPUs, summing to 56 s.", "Our DFT code, HSE06 single point with band energies, 2 runs (8 atoms, 75 k-points): 3.3 min (bands at 5 k-points) and 3.8 min (bands at 4 k-points) on 16 vCPUs (AMD EPYC).", "Our DFT code, HSE06 single point (8 atoms, 75 k-points): 2.4 min on 16 vCPUs (AMD EPYC).", "Our DFT code, r²SCAN single point with band energies (8 atoms, 75 k-points, bands at 4 k-points): 21 s on 4 vCPUs (AMD EPYC).", "Our DFT code, r²SCAN DFPT permittivity and Born charges with their ground state (8 atoms, 32 k-points): 2.2 min on 16 vCPUs (AMD EPYC).", "Our DFT code, r²SCAN DFPT Γ-point phonons with their ground state (8 atoms, 32 k-points): 12 min on 16 vCPUs (AMD EPYC).", "pydefect, finite-size charge corrections, 3 runs: 3 s each on 4 vCPUs (AMD EPYC), summing to 9 s.", "Its runs, timed or not, include those on the perfect crystal, and the semilocal search for the defect's structures."]}}